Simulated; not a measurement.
{"material": "amorphous SiO₂/largely crystalline HfO₂ with an oxide layer of 75% Dy and 25% Ge", "family": "dipole layers between amorphous silica and largely crystalline hafnia", "design": {"dopant": "Ge", "codopant": "Dy", "share": 75}, "added_cations_1e14_per_cm2": {"Dy": 5.44, "Ge": 1.81}, "method": "Learned potentials made this structure. NEP89 quenched the two films, and PET-MAD relaxed them, and then, with every mass set to 25 u, melted the middle of the stack at 5000 K, held it at 3200 K for 4.5 ps, cooled it to 1400 K in 9 ps and then to 100 K, and relaxed it. r²SCAN in our DFT code at 500 eV (PAW, Γ point, dipole correction) then relaxed it for up to 12 steps, towards 0.12 eV/Å. Atoms tagged 0 stayed where the potentials put them, and those tagged 2 moved as one body. The undoped stacks' and crystalline oxides' values were calculated beforehand in our DFT code, with the same PAW files. A threshold shift is the vacuum step of a blank, which is the same stack with a layer of HfO₂, less this stack's. The learned potential is poor for open 4f shells, so it melted Y in place of Dy, and only the DFT relaxation tells the two apart. There Dy is trivalent, with its 4f electrons held in the core, so their levels are left out of the gap.", "check_against_measurements": "This method missed its check: for six elements, differences between mean shifts were 0.32 V off, where 0.25 was allowed and predicting no change gives 0.44. That supports a large change's direction, and not its size. The other quantities are unchecked. Measured with Dy alone, in other stacks: about −0.25 V from a 1 nm cap, of which an unknown share reached the interface (Van Elshocht et al., Journal of Vacuum Science and Technology B 27, 209, 2009). No measured shift was compared for Ge.", "limits": "There is no silicon channel, gate metal or fixed charge, and the layer was put at the interface by hand. The potentials have no explicit long-range electrostatics. PET-MAD's energies favour large dipoles more than r²SCAN's do, so it probably exaggerates differences between layers. The slab's free faces can set its gap. The melt's height is fixed by an assumed volume for each oxide, which the added thickness mostly repeats.", "note": "This is one small glass. Its step scatters from glass to glass by 0.6 to 1.2 V, depending on the layer, so only the mean of many is a prediction. A state's shares are as our DFT code divides it among the atoms, and another division would give other shares.", "caution": "Some of these results are doubtful; see the notes after them.", "zero_of_the_shifts": "The blank only adds HfO₂ to HfO₂, which should shift nothing, yet its vacuum step lies 0.26 ± 0.05 V from that of the stack with no layer, for an unknown cause. So the zero of these shifts is unsure by about that much, and those from the blank were mostly more negative than the measured ones.", "threshold_shift_of_all_cells_V": {"mean": -0.312, "standard_error": 0.073, "cells": 125, "mean_from_the_stack_with_no_layer": -0.043}, "r2SCAN": {"vacuum_step_hafnia_less_silica_eV": -1.297, "slab_gap_eV": 4.233, "highest_filled_state_shares": {"O": 0.94, "Si": 0.0, "Hf": 0.02, "Dy": 0.04, "Ge": 0.0}, "lowest_empty_state_shares": {"O": 0.4, "Si": 0.0, "Hf": 0.6, "Dy": 0.0, "Ge": 0.0}, "threshold_shift_V": -0.086, "largest_force_left_eV_per_angstrom": 0.054, "dopants": {"Dy": {"effective_coordination_number": 5.18, "oxygen_bond_angstrom": 2.256, "share_of_its_oxygens_on_Si": 0.4, "share_of_its_oxygens_on_Hf": 0.48}, "Ge": {"effective_coordination_number": 3.82, "oxygen_bond_angstrom": 1.761, "share_of_its_oxygens_on_Si": 0.0, "share_of_its_oxygens_on_Hf": 0.75}}, "Si_O_Si_bridges": 44, "oxygens_on_one_Si": 8, "O_O_bonds": 0}, "structure_from_the_learned_potentials": {"cell_angstrom": [10.5, 10.5, 29.0], "elements": "O O O O O O O O Si O Si O O O Si O Si O O Si O Si O O Si Si Si O O O Si O O O Si O Si O O O Si O O O O O O O O Si Si Si Si O Si O O O O Si O O Si O Si O Si O O O Si Si Hf O O Hf Hf O O O O Hf O O O O O Hf O Hf O O O O Hf O O Hf O Hf O Hf O O O O O O Hf O O O O Hf Hf Hf O Hf O O Hf O O O Hf O Hf O O O Hf Hf O O Hf O Hf O O O Hf O Hf O O O O Dy Dy Dy O O Dy O O O O Dy Dy O O O Ge O Ge", "tags": "001010101101101100101000000111100101010101101000101000101111001110101011212122221212212111121121211212122211222212112122112122122122112111121211111111111111111111111", "positions_angstrom": [[5.346, 7.885, 5.385], [6.791, 5.822, 5.786], [9.364, 0.199, 12.289], [0.037, 2.566, 6.601], [5.24, 6.016, 14.189], [3.437, 4.273, 8.02], [9.039, 7.413, 10.256], [1.665, 0.792, 5.633], [5.705, 10.479, 11.562], [6.391, 10.409, 10.104], [1.586, 2.216, 6.395], [7.284, 5.379, 9.703], [0.497, 9.004, 11.01], [2.336, 8.826, 7.132], [7.785, 0.588, 9.488], [1.664, 3.389, 9.759], [7.77, 0.373, 6.234], [4.191, 5.452, 5.762], [7.959, 1.762, 10.735], [1.474, 7.513, 7.608], [5.04, 3.643, 12.024], [8.383, 5.905, 6.055], [7.542, 0.557, 7.829], [5.347, 9.317, 7.582], [9.937, 8.491, 5.845], [5.214, 8.133, 8.696], [2.143, 9.734, 5.77], [0.186, 3.67, 11.969], [4.455, 0.955, 11.758], [3.727, 6.732, 12.067], [10.246, 10.434, 10.959], [5.153, 6.782, 7.781], [8.458, 3.424, 7.921], [2.637, 2.814, 12.037], [2.932, 2.97, 8.835], [4.295, 8.17, 9.991], [5.375, 6.476, 6.184], [3.766, 10.061, 15.807], [8.534, 5.994, 7.68], [5.118, 9.114, 12.252], [9.028, 3.075, 6.423], [6.782, 0.476, 12.676], [9.71, 4.706, 9.865], [8.937, 9.77, 5.935], [8.646, 5.496, 12.329], [9.098, 7.178, 5.309], [3.725, 9.862, 5.329], [1.899, 6.135, 6.828], [9.236, 10.363, 9.662], [8.52, 4.809, 8.791], [4.82, 7.678, 11.484], [2.922, 4.879, 6.589], [5.168, 9.394, 5.953], [10.449, 7.977, 7.3], [3.208, 8.997, 16.841], [0.84, 8.941, 5.066], [6.776, 8.004, 9.199], [0.791, 1.191, 10.899], [9.807, 0.588, 16.382], [1.226, 2.731, 11.171], [6.382, 10.398, 5.52], [2.355, 1.893, 7.782], [0.201, 7.502, 10.438], [4.115, 2.448, 9.772], [8.186, 1.34, 12.387], [8.192, 1.866, 5.726], [4.158, 2.496, 11.403], [2.261, 3.598, 5.797], [1.284, 7.284, 9.213], [8.988, 4.465, 5.571], [9.907, 5.048, 11.48], [7.463, 6.931, 10.181], [3.968, 2.358, 23.509], [10.128, 7.457, 16.383], [2.679, 4.111, 23.879], [5.683, 7.553, 18.622], [1.303, 4.11, 22.409], [0.18, 9.361, 22.112], [7.96, 5.854, 21.918], [7.955, 9.355, 21.918], [4.105, 7.59, 20.042], [3.965, 9.358, 23.509], [6.852, 5.814, 18.482], [5.434, 5.859, 22.111], [5.119, 7.608, 23.93], [6.842, 4.069, 20.311], [2.706, 9.359, 21.926], [5.637, 4.135, 18.574], [0.515, 6.287, 11.477], [0.33, 4.068, 18.516], [9.411, 7.548, 20.007], [7.924, 7.607, 23.87], [6.888, 0.597, 20.207], [4.928, 1.935, 14.844], [1.302, 7.611, 22.411], [4.084, 0.651, 19.774], [2.674, 0.609, 23.88], [2.981, 9.39, 19.819], [1.574, 7.736, 20.172], [3.97, 5.858, 23.507], [6.915, 2.52, 18.232], [6.554, 4.11, 22.404], [10.436, 4.257, 16.411], [10.365, 7.611, 23.934], [5.121, 4.109, 23.931], [2.676, 7.611, 23.882], [4.253, 2.486, 17.722], [1.59, 4.075, 20.252], [9.213, 9.358, 23.502], [2.71, 5.862, 21.925], [0.183, 2.361, 22.113], [5.429, 9.361, 22.114], [4.087, 4.006, 19.912], [9.215, 2.36, 23.502], [8.31, 9.371, 19.858], [0.155, 0.732, 18.257], [5.116, 0.61, 23.933], [2.902, 2.299, 19.739], [7.923, 0.611, 23.866], [10.363, 0.61, 23.93], [4.528, 6.125, 16.054], [1.543, 5.832, 18.365], [7.926, 4.112, 23.879], [6.894, 7.638, 20.312], [6.546, 0.61, 22.401], [7.957, 2.368, 21.918], [0.316, 7.554, 18.504], [0.186, 5.862, 22.118], [10.368, 4.108, 23.932], [1.566, 0.508, 20.153], [1.3, 0.61, 22.409], [9.215, 5.858, 23.504], [1.524, 2.348, 18.25], [9.511, 5.84, 18.183], [6.549, 7.61, 22.4], [5.835, 7.45, 16.603], [2.972, 5.83, 19.792], [7.09, 9.19, 18.253], [1.884, 9.314, 17.877], [2.708, 2.356, 21.927], [8.249, 5.83, 19.883], [5.431, 2.361, 22.113], [8.194, 2.375, 19.809], [9.395, 4.106, 20.014], [9.488, 2.455, 18.119], [5.647, 4.289, 16.482], [3.328, 4.33, 15.32], [7.301, 6.6, 13.751], [5.73, 0.605, 18.212], [8.482, 2.277, 15.936], [4.336, 5.853, 18.199], [4.325, 9.154, 18.112], [3.712, 4.879, 13.12], [6.407, 7.065, 11.496], [3.038, 7.51, 16.256], [7.361, 8.668, 14.529], [9.386, 0.677, 19.877], [8.456, 9.258, 16.286], [5.63, 10.33, 14.666], [8.176, 5.508, 15.4], [9.775, 9.316, 18.309], [8.383, 2.224, 13.692], [9.573, 5.775, 16.318], [7.008, 0.54, 16.196], [4.403, 3.074, 15.986]]}, "structure_after_r2SCAN": {"cell_angstrom": [10.5, 10.5, 29.0], "elements": "O O O O O O O O Si O Si O O O Si O Si O O Si O Si O O Si Si Si O O O Si O O O Si O Si O O O Si O O O O O O O O Si Si Si Si O Si O O O O Si O O Si O Si O Si O O O Si Si Hf O O Hf Hf O O O O Hf O O O O O Hf O Hf O O O O Hf O O Hf O Hf O Hf O O O O O O Hf O O O O Hf Hf Hf O Hf O O Hf O O O Hf O Hf O O O Hf Hf O O Hf O Hf O O O Hf O Hf O O O O Dy Dy Dy O O Dy O O O O Dy Dy O O O Ge O Ge", "tags": "001010101101101100101000000111100101010101101000101000101111001110101011212122221212212111121121211212122211222212112122112122122122112111121211111111111111111111111", "positions_angstrom": [[5.346, 7.885, 5.385], [6.791, 5.822, 5.786], [9.376, 0.038, 12.216], [0.037, 2.566, 6.601], [5.418, 5.654, 14.056], [3.437, 4.273, 8.02], [9.064, 7.355, 10.244], [1.665, 0.792, 5.633], [5.736, 10.357, 11.53], [6.443, 10.327, 10.082], [1.586, 2.216, 6.395], [7.29, 5.342, 9.701], [0.544, 8.92, 10.979], [2.336, 8.826, 7.132], [7.821, 0.521, 9.468], [1.681, 3.362, 9.779], [7.77, 0.373, 6.234], [4.191, 5.452, 5.762], [8.02, 1.683, 10.709], [1.474, 7.513, 7.608], [5.08, 3.412, 12.036], [8.383, 5.905, 6.055], [7.542, 0.557, 7.829], [5.347, 9.317, 7.582], [9.937, 8.491, 5.845], [5.214, 8.133, 8.696], [2.143, 9.734, 5.77], [0.232, 3.573, 11.948], [4.436, 0.763, 11.618], [3.829, 6.573, 12.075], [10.274, 10.332, 10.894], [5.153, 6.782, 7.781], [8.458, 3.424, 7.921], [2.663, 2.637, 12.012], [2.932, 2.97, 8.835], [4.339, 8.124, 10.027], [5.375, 6.476, 6.184], [4.145, 9.522, 15.584], [8.534, 5.994, 7.68], [5.219, 8.988, 12.28], [9.028, 3.075, 6.423], [6.826, 0.378, 12.614], [9.756, 4.662, 9.807], [8.937, 9.77, 5.935], [8.696, 5.316, 12.242], [9.098, 7.178, 5.309], [3.725, 9.862, 5.329], [1.899, 6.135, 6.828], [9.273, 10.283, 9.591], [8.52, 4.809, 8.791], [4.892, 7.561, 11.498], [2.922, 4.879, 6.589], [5.168, 9.394, 5.953], [10.449, 7.977, 7.3], [3.646, 8.516, 16.687], [0.84, 8.941, 5.066], [6.788, 7.963, 9.186], [0.798, 1.104, 10.837], [10.25, 0.107, 16.216], [1.256, 2.622, 11.151], [6.382, 10.398, 5.52], [2.355, 1.893, 7.782], [0.224, 7.424, 10.423], [4.122, 2.407, 9.735], [8.242, 1.217, 12.339], [8.192, 1.866, 5.726], [4.171, 2.32, 11.357], [2.261, 3.598, 5.797], [1.299, 7.223, 9.195], [8.988, 4.465, 5.571], [9.98, 4.94, 11.418], [7.483, 6.898, 10.169], [4.521, 1.84, 23.326], [10.638, 6.969, 16.217], [3.232, 3.593, 23.696], [6.193, 7.061, 18.442], [1.855, 3.592, 22.226], [0.733, 8.842, 21.929], [8.513, 5.335, 21.735], [8.507, 8.837, 21.734], [4.642, 7.112, 19.871], [4.518, 8.84, 23.326], [7.346, 5.316, 18.302], [5.986, 5.341, 21.928], [5.672, 7.09, 23.747], [7.372, 3.552, 20.121], [3.259, 8.84, 21.743], [6.136, 3.638, 18.415], [0.55, 6.204, 11.453], [0.832, 3.556, 18.322], [9.943, 7.034, 19.827], [8.477, 7.088, 23.687], [7.415, 0.095, 20.01], [5.278, 1.436, 14.758], [1.854, 7.093, 22.227], [4.604, 0.149, 19.61], [3.226, 0.09, 23.697], [3.498, 8.903, 19.65], [2.112, 7.209, 19.976], [4.523, 5.34, 23.324], [7.442, 2.04, 18.023], [7.106, 3.591, 22.221], [10.819, 3.751, 16.208], [10.918, 7.092, 23.751], [5.674, 3.59, 23.748], [3.229, 7.093, 23.699], [4.732, 2.01, 17.612], [2.111, 3.556, 20.055], [9.766, 8.84, 23.318], [3.263, 5.344, 21.742], [0.736, 1.842, 21.93], [5.982, 8.842, 21.931], [4.612, 3.51, 19.773], [9.768, 1.841, 23.319], [8.836, 8.852, 19.671], [0.661, 0.214, 18.071], [5.669, 0.091, 23.75], [3.422, 1.804, 19.544], [8.476, 0.093, 23.683], [10.916, 0.091, 23.747], [4.89, 5.634, 15.966], [2.041, 5.31, 18.183], [8.479, 3.593, 23.696], [7.426, 7.131, 20.124], [7.099, 0.092, 22.218], [8.51, 1.849, 21.735], [0.822, 7.047, 18.308], [0.738, 5.343, 21.934], [10.92, 3.589, 23.749], [2.09, 0.006, 19.991], [1.853, 0.092, 22.225], [9.768, 5.339, 23.321], [2.027, 1.831, 18.06], [10.006, 5.339, 18.002], [7.102, 7.092, 22.217], [6.276, 6.928, 16.404], [3.466, 5.342, 19.625], [7.59, 8.674, 18.068], [2.356, 8.882, 17.73], [3.261, 1.838, 21.744], [8.761, 5.326, 19.693], [5.983, 1.842, 21.93], [8.722, 1.871, 19.627], [9.923, 3.606, 19.835], [10.003, 1.948, 17.96], [6.074, 3.81, 16.313], [3.68, 3.874, 15.269], [7.486, 6.262, 13.754], [6.247, 0.11, 18.069], [8.873, 1.813, 15.872], [4.833, 5.354, 18.076], [4.808, 8.669, 17.912], [3.771, 4.677, 13.089], [6.471, 6.975, 11.495], [3.414, 7.001, 16.2], [7.725, 8.332, 14.373], [9.909, 0.162, 19.7], [8.92, 8.807, 16.115], [6.032, 9.872, 14.557], [8.567, 5.199, 15.286], [10.266, 8.804, 18.121], [8.53, 2.032, 13.666], [10.018, 5.308, 16.136], [7.461, 0.062, 16.085], [4.801, 2.612, 15.858]]}, "notes_on_the_results": {"known_limit": "Where our DFT code holds a lanthanide's 4f shell in the core, it uses pslibrary's PAW files with an added f projector. That projector was set by agreement with VASP, so a repeat in VASP isn't wholly independent. "}, "run_times": ["melt and quench of 2 cells with the learned potential PET-MAD, 64 runs (165 atoms): 2,456 to 5,057 s each on 4 vCPUs (AMD EPYC, Intel Xeon).", "r²SCAN relaxation in our DFT code, 128 runs (165 atoms): 150 to 1,393 s each on 16 vCPUs (AMD EPYC, Intel Xeon).", "HSE06 single point in our DFT code, 3 runs (165 atoms): 461 to 1,679 s each on 16 vCPUs (AMD EPYC, Intel Xeon)."]}